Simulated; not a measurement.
{"formula": "MnRh4Ga3", "space_group": "Pmmm", "property": "Bader charges", "method": {"name": "r²SCAN, with Bader's analysis of the density", "program": "our DFT code", "known_error": "In our tests on over 100 crystals, our DFT code's and VASP's mean charges of an element differed by 0.01 e in the median, and by about 0.3 e at most, in perchlorates, where our DFT code's match a calculation with all the electrons."}, "notes": ["Sites are numbered by element in the order of the structure's list, and are given only where an element's atoms differ by 0.05 e or more.", "A Bader charge is not an oxidation state: in a salt it's usually smaller, and in an alloy it also counts how the atoms share the space.", "Our own script averages the atoms' charges, and gives any maximum of the density on a bond between two like atoms of a non-metal or metalloid to those atoms.", "Electrons between the atoms, as in an electride, count as an atom's unless the density has a maximum there.", "The remaining notes are on the crystal's structure and ground state.", "r²SCAN can give a metal moments that are too large, or that the real one lacks, and can choose the wrong order."], "values": {"mean_charges_e": {"Mn": 0.87, "Rh": -0.7, "Ga": 0.64}, "charges_of_unlike_sites_e": {"Rh1": -0.76, "Rh2": -0.63, "Rh3": -0.7, "Ga1": 0.68, "Ga2": 0.62}, "mean_basin_volumes_Å3": {"Mn": 10.1, "Rh": 16.5, "Ga": 10.9}}, "structure": {"cell": {"a": 3.019, "b": 4.255, "c": 8.489}, "sites": [["Mn", "1a", 0, 0, 0], ["Rh", "1f", 0.5, 0.5, 0], ["Rh", "1h", 0.5, 0.5, 0.5], ["Rh", "2s", 0.5, 0, 0.2579], ["Ga", "1c", 0, 0, 0.5], ["Ga", "2r", 0, 0.5, 0.2442]], "relaxed_in": "r²SCAN", "starting_structure": "a calculated one from the Alexandria database"}, "ground_state": {"method": "r²SCAN", "program": "our DFT code", "energy_above_hull_meV_per_atom": 21, "magnetic_order": "ferromagnetic"}, "notes_on_the_results": {"notes": ["The remaining notes are on the crystal's structure and ground state.", "The crystal lies 21 meV per atom above another structure of this formula, one built by analogy with a form of DyRh₄Ga₃, in space group R-3m."]}, "run_times": {"this_property": ["Our DFT code, r²SCAN single point with Bader charges (8 atoms, 768 k-points, spin-polarised): 33 s on 16 vCPUs (AMD EPYC)."]}}